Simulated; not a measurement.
{"formula": "AgHfGeO5", "space_group": "C2/c", "property": "lattice thermal conductivity", "of": {"temperature_K": 300}, "method": {"name": "harmonic phonons by finite displacements in r²SCAN", "program": "Our DFT code for the forces and phonopy 4.13 for the interpolation, with our own scripts for the force constants and sums", "known_error": "In our tests of r²SCAN, 11 of 136 crystals with a measured structure had an imaginary mode, and in 7 crystals whose lowest mode was at 20i to 73i cm⁻¹, VASP's lay within 9 cm⁻¹ of it."}, "notes": ["Its magnetic state has less symmetry than its space group, as has any distortion that comes with it, which can split modes, and where it makes two kinds of one named point, the softer is listed.", "The values leave out spin–orbit coupling.", "The remaining notes are on the crystal's structure and ground state.", "r²SCAN can choose the wrong magnetic order, or give one to a crystal that really has none."], "caution": "Some of these results are doubtful; see the notes after them.", "structure": {"cell": {"a": 6.477, "b": 9.158, "c": 7.646, "beta": 113.1}, "sites": [["Ag", "4e", 0, 0.3193, 0.25], ["Hf", "4a", 0, 0, 0], ["Ge", "4e", 0, 0.6877, 0.25], ["O", "4e", 0, 0.0873, 0.25], ["O", "8f", 0.1389, 0.1931, 0.6484], ["O", "8f", 0.1788, 0.4238, 0.9279]], "relaxed_in": "r²SCAN", "starting_structure": "a calculated one from the Alexandria database"}, "values": {"conductivity_W_per_m_K": null}, "ground_state": {"method": "r²SCAN", "program": "our DFT code", "energy_above_hull_meV_per_atom": 91, "magnetic_order": "antiferromagnetic"}, "notes_on_the_results": {"notes": ["No conductivity was calculated, since the Boltzmann equation needs every phonon to be real.", "There are imaginary modes at 7 of the 8 wavevectors that were calculated. The lowest calculated mode is 83i cm⁻¹ at Γ. It has 54% of its kinetic energy on O, 35% on Ag and 11% on Ge. O moves furthest. So the crystal would distort at 0 K, unless zero-point motion prevents it. Heat can make such a structure stable, which harmonic phonons can't show.", "The remaining notes are on the crystal's structure and ground state.", "Without a U, the gap in r²SCAN of a compound with moments on an open d shell can be several times too narrow."]}, "run_times": {"this_property": ["Our DFT code, r²SCAN single point, 232 runs (spin-polarised): from 2.3 min (32 atoms, 192 k-points) to 15 min (64 atoms, 96 k-points) on 16 vCPUs, summing to 24 h.", "Our DFT code, PBEsol+U single point, 4 runs (32 atoms, spin-polarised): from 21 s (24 k-points) to 69 s (105 k-points) on 16 vCPUs (Intel Xeon), summing to 3.0 min.", "Our DFT code, PBEsol+U search for the lowest filling of the orbitals (32 atoms, 8 k-points, spin-polarised, light settings): 32 s on 4 vCPUs (Intel Xeon).", "Our DFT code, PBEsol+U relaxation (32 atoms, 60 k-points, spin-polarised, 10 steps): 2.8 min on 16 vCPUs (Intel Xeon).", "Our DFT code, PBEsol+U single point with band energies, 2 runs (32 atoms, 105 k-points, spin-polarised): 88 s (bands at 67 k-points) and 2.9 min (bands at 213 k-points) on 16 vCPUs (Intel Xeon).", "Our DFT code, PBEsol+U DFPT permittivity and Born charges with their ground state (32 atoms, 64 k-points, further k-points of its own for the field's response, spin-polarised): 9.4 min on 16 vCPUs (Intel Xeon).", "phonopy, phonon spectrum and thermal properties from given force constants (16 atoms): 26 s on 4 vCPUs (Intel Xeon).", "phonopy, phonon density of states from given force constants (16 atoms): 11 s on 4 vCPUs (Intel Xeon).", "Together these used 381 vCPU-hours."]}}